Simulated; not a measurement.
{"formula": "La2ZnNiO6", "space_group": "R-3", "property": "lattice thermal conductivity", "of": {"temperature_K": 600}, "method": {"name": "the phonons' Boltzmann equation with three-phonon, four-phonon and isotope scattering, and wave-like tunnelling between branches, on forces from r²SCAN+U", "program": "The DFT code, phono3py 4.13 and FourPhonon 1.3, with our own scripts for the force constants", "known_error": "In our tests near 300 K, some in PBEsol, crystals that were too anharmonic for this method or had imaginary modes came out at 0.3 to 4 times the measured value."}, "notes": ["The crystal is taken as perfectly ordered, and any mixing of its elements on one kind of site, as in a solid solution, would usually lower the conductivity, and greatly if their masses differ widely.", "Wavevectors q are in the reciprocal axes of the conventional cell.", "The remaining notes are on the crystal's structure and ground state.", "In a compound of low-spin Fe, Co or Ni without moments, the gap in r²SCAN+U can be too wide as well as too narrow."], "caution": "Some of these results are doubtful; see the notes after them.", "structure": {"cell": {"a": 5.503, "c": 13.16}, "sites": [["La", "6c", 0, 0, 0.2508], ["Zn", "3a", 0, 0, 0], ["Ni", "3b", 0, 0, 0.5], ["O", "18f", 0.0155, 0.4517, 0.2478]], "relaxed_in": "r²SCAN+U (U = 2.4 eV on Ni)", "starting_structure": "a calculated one from the Materials Project"}, "values": {"conductivity_W_per_m_K": null}, "ground_state": {"method": "r²SCAN+U", "program": "dft", "energy_above_hull_meV_per_atom": 2, "magnetic_order": "none"}, "notes_on_the_results": {"notes": ["The conductivity isn't settled, since at 600 K the calculated widths of its phonons are on average 8.1% of their frequencies, and we trust this perturbation theory only up to 8%. The fitted force constants give no imaginary phonon.", "The solution itself came to 1.48 W/(m K), as a mean over directions. That and the figures below may be far off, and count as no values. In our tests, crystals that were too anharmonic mostly came out at 0.4 to 0.9 times their measured conductivities, but CuI at 4 times. The force constants were fitted to the forces in 142 randomly displaced supercells, with Born charges found by perturbation theory with r²SCAN+U.", "By direction, the solution came to 1.44 W/(m K) in the plane of a and b, and 1.54 along c.", "The heat capacity is 3.39 MJ/(m³ K). In displacements as large as classical thermal motion's, the cubic forces are 21% of the harmonic ones. The strongest bonds set that figure, which says little of a loosely held atom. Over all the modes, most of which carry little heat, the phonons' widths are on average 8.1% of their frequencies. Four-phonon collisions make 26% of the scattering of those that carry the heat.", "Half of the heat is carried by phonons below 97 cm⁻¹, and nine tenths below 459, in a spectrum that reaches 676. Half is carried by free paths of over 1.0 nm, in modes that hold 4.3% of the heat capacity. Half is carried by phonons that are faster than 2.2 km/s, and half by those that live longer than 0.64 ps. These medians follow whichever modes still carry the heat, so more scattering can raise them.", "By frequency, in steps of 100 cm⁻¹ from zero, the shares of the heat are 52, 17, 11, 6, 6 and 5%, with 3% above 600. By branch, counted from the lowest at each wavevector, the first 6 carry 16, 25, 12, 2, 2 and 3%, and the other 24 together 41%.", "These are the 8 modes with the largest shares of the heat on this mesh of 1,215 wavevectors, each with its number of equivalent wavevectors, its frequency, speed and lifetime, and their joint share: branch 2 at q = (1/9, 0, 0), ×6, 26 cm⁻¹, 3.4 km/s, 8.6 ps, 4.2%; branch 3 at q = (1/9, 0, 0), ×6, 45 cm⁻¹, 5.3 km/s, 1.7 ps, 2.1%; branch 2 at q = (1/9, 0, 1/5), ×6, 29 cm⁻¹, 3.1 km/s, 5.2 ps, 1.7%; branch 3 at q = (0, 0, 1/5), ×2, 32 cm⁻¹, 6.3 km/s, 4.5 ps, 1.6%; branch 1 at q = (1/9, 0, 0), ×6, 22 cm⁻¹, 3.0 km/s, 3.7 ps, 1.5%; branch 3 at q = (1/9, 0, 1/5), ×6, 56 cm⁻¹, 5.6 km/s, 1.3 ps, 1.4%; branch 1 at q = (1/9, 0, 1/5), ×6, 27 cm⁻¹, 3.2 km/s, 3.9 ps, 1.3%; branch 2 at q = (0, 1/9, 1/5), ×6, 30 cm⁻¹, 3.0 km/s, 4.2 ps, 1.3%. The modes nearest Γ also stand for the longer waves that the mesh misses, so their shares, and those of the lowest frequencies, depend on the mesh. The four-phonon rates are sampled at random, so the lifetime and share of a mode that is scattered mostly that way can be far off.", "It would be 26% higher without four-phonon scattering, the same with one isotope of each element, and 1% lower by relaxation times, which treat every collision as resisting the flow. Tunnelling between modes gives 42% of it, or 0.62 W/(m K), which is left out of the shares of the heat above. Our own correction for the longest sound waves, which phono3py's mesh samples poorly, gives 4% of the conductivity. In grains of 100 nm, whose walls scatter every phonon, it is 1.43 W/(m K), or 97% as much. That includes 0.62 W/(m K) of tunnelling, which was calculated again with the walls' scattering added to the modes' widths. Of the heat in those grains, tunnelling aside, half is carried below 103 cm⁻¹ and nine tenths below 465, and the lowest three branches carry 50%. With tunnelling, the conductivity within such a grain is 1.40 W/(m K) along a, 1.40 along b and 1.50 along c. Tunnelling isn't calculated again for the mean values without four-phonon scattering and with one isotope of each element, but is held at 0.62 W/(m K).", "By the fitted force constants, the lowest optical mode at Γ is 67 cm⁻¹, with 85% of its kinetic energy on O and 15% on La; and the lowest mode of the waves that double the cell, at q = (0, 1/2, 1), is 71 cm⁻¹, with 78% of its kinetic energy on La and 22% on O. A mode can be low because its atoms are heavy, so these shares needn't show which atom is held most loosely.", "At 600 K its phonons are strongly damped. Heat then also shifts their frequencies, which is left out, and can change the value by a third or more.", "A separate calculation of its harmonic spectrum, by frozen waves, found no imaginary mode at its own wavevectors."]}, "run_times": {"this_property": ["Drawing of randomly displaced supercells: 2 s on 4 vCPUs (AMD EPYC).", "r²SCAN+U single point, 88 runs: from 17 s (40 atoms, 9 k-points) to 30 s (50 atoms, 9 k-points) on 4 vCPUs (AMD EPYC), summing to 35 min.", "r²SCAN+U single point, 58 runs: from 7 s (50 atoms, 12 k-points) to 17 s (50 atoms, 18 k-points) on 16 vCPUs (AMD EPYC), summing to 11 min.", "r²SCAN+U DFPT permittivity and Born charges with their ground state (10 atoms, 5×5×5 k-mesh, further k-points of its own for the field's response): 22 s on 16 vCPUs (AMD EPYC).", "phono3py and FourPhonon, phonon Boltzmann transport with three-phonon scattering and randomly sampled four-phonon processes, after a fit of force constants to given forces (10 atoms, 1,215 three-phonon q-points): 5.4 min on 16 vCPUs (AMD EPYC).", "Together these used 6.8 vCPU-hours."]}}